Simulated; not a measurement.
{"formula": "Ta5Ge3", "space_group": "I4/mcm", "property": "vacancy", "of": {"defect": "Ge vacancy", "site": ["Ge", "4a", 0, 0, 0.25], "charge": 0}, "method": {"name": "r²SCAN supercell, relaxed in a fixed cell", "program": "dft", "known_error": "In 25 pure metals the vacancy's energy was 0.3 eV from the measured one on average and up to 1.1 eV off; no alloy or metallic compound was checked, and of magnetic compounds only two oxides, whose O vacancies were 0.3 and 0.9 eV too high."}, "notes": ["It is in a supercell of 48 atoms that repeats every 10.1 Å.", "In the compound the chemical potential of Ge is at most its element's, and wherever it is lower, the vacancy costs less by as much.", "An element's sites are numbered in the order in which the structure lists them.", "The values leave out spin–orbit coupling."], "structure": {"cell": {"a": 10.106, "c": 5.16}, "sites": [["Ta", "4b", 0, 0.5, 0.25], ["Ta", "16k", 0.0745, 0.2231, 0], ["Ge", "4a", 0, 0, 0.25], ["Ge", "8h", 0.1667, 0.6667, 0]], "relaxed_in": "r²SCAN", "starting_structure": "a calculated one from the Materials Project"}, "values": {"formation_energy_with_its_atom_put_in_its_element_eV": 2.05, "the_same_with_no_atom_moved_eV": 2.52, "element_as": "Ge (space group Fd-3m)", "change_of_net_moment_muB": 0.0}, "ground_state": {"method": "r²SCAN", "program": "dft", "energy_above_hull_meV_per_atom": 21, "magnetic_order": "none"}, "notes_on_the_results": {"notes": ["Of the sites that DFT relaxed, the cheapest is Ge1.", "Relaxing moves the nearest atoms: 2 Ge by 0.13 Å inwards on average; 8 Ta by 0.07 Å inwards on average.", "A learned potential (PET-OMat) gave DFT its first guess, and found no other low minimum by pushing the atoms around this vacancy. A further site was relaxed only with that potential, which puts Ge2 higher, though it can misrank them.", "The remaining notes are on the crystal's structure and ground state.", "The crystal lies 21 meV per atom above another structure of this formula, one from our own calculations in space group I4/mcm too but with its atoms arranged differently.", "Spin–orbit coupling takes the ground state's density of states at the Fermi level from 0.41 to 0.32 per eV per atom."]}, "run_times": {"this_property": ["The learned potential PET-OMat, relaxations of a supercell with a vacancy (47 atoms, 2 defect positions): 18 s on 16 vCPUs (Intel Xeon).", "r²SCAN relaxation in a fixed cell, 2 runs (3×3×3 k-mesh): 2.1 min (48 atoms, 3 steps) and 2.2 min (47 atoms, 4 steps) on 16 vCPUs.", "r²SCAN single point, 4 runs: from 52 s (47 atoms, 3×3×3 k-mesh, spin-polarised) to 1.9 min (47 atoms, 200 k-points) on 16 vCPUs (AMD EPYC), summing to 5.4 min.", "r²SCAN single point, 2 runs: 6 s (16 atoms, 81 k-points) and 77 s (47 atoms, 3×3×3 k-mesh) on 4 vCPUs (AMD EPYC).", "Together these used 2.8 vCPU-hours.", "Its runs, timed or not, include those on the perfect crystal, but not any shared ones behind its element's energy."]}}